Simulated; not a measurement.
{"formula": "RbGaH2AsO4F3", "space_group": "C2/c", "property": "refractive index and optical absorption", "method": {"name": "r²SCAN by independent particles, moved to HSE06's gap, without excitons, local fields, phonons or spin–orbit coupling", "program": "dft", "known_error": "In our tests on 54 crystals with direct gaps over 1.2 eV, it missed the refractive index measured below the gap by 3% on average, while Abbe numbers were about a quarter too high, and absorption near the edge was often only half the measured."}, "notes": ["The onsets share the error of HSE06's gap. In our tests on 19 crystals other than halides to which it gave over 6 eV, HSE06 missed the measured gap, mostly an edge of absorption, by 0.65 eV on average, and was usually too narrow.", "The remaining notes are on the crystal's structure and ground state.", "The gap in r²SCAN is typically 20 to 30% too narrow, by our tests."], "values": {"refractive_index_at_long_wavelengths": 1.52, "electronic_permittivity": 2.31, "refractive_index_at_589_nm": 1.53, "refractive_index_at_589_nm_by_polarisation": {"at 44° from c": 1.51, "along b": 1.53, "at 14° from a": 1.56}, "birefringence_at_long_wavelengths": 0.052, "birefringence_at_589_nm": 0.053, "abbe_number": 73, "onset_of_direct_absorption_at_1_per_μm_eV": 7.06, "onset_above_band_gap_eV": 0.45, "onset_of_direct_absorption_at_10_per_μm_eV": 7.65, "direct_absorption_at_589_nm_per_μm": 0, "efficiency_of_an_ideal_solar_cell_0.5_μm_thick_by_direct_absorption_percent": 0.0}, "structure": {"cell": {"a": 11.887, "b": 8.628, "c": 7.281, "beta": 120.76}, "sites": [["Rb", "4c", 0.25, 0.25, 0], ["Ga", "4a", 0, 0, 0], ["H", "8f", 0.2014, 0.4123, 0.4188], ["As", "4e", 0, 0.3022, 0.25], ["O", "8f", 0.0645, 0.2001, 0.132], ["O", "8f", 0.1214, 0.4236, 0.4286], ["F", "4e", 0, 0.9173, 0.25], ["F", "8f", 0.1735, 0.0661, 0.6095]], "relaxed_in": "r²SCAN", "starting_structure": "a calculated one from the Materials Cloud three-dimensional crystals database, as copied in the data set Massive Atomic Diversity"}, "ground_state": {"method": "r²SCAN", "program": "dft", "energy_above_hull_meV_per_atom": 0, "magnetic_order": "none"}, "notes_on_the_results": {"notes": ["Every transition is moved up by 1.31 eV, which makes the least direct gap 6.69 eV, as in HSE06. The band gap in HSE06 is 6.60 eV, and without phonons nothing is absorbed between the two.", "The transition across r²SCAN's least direct gap, at Γ, is forbidden or nearly so: its Kane energy 2|p|²/m is under 0.01 eV. The first transition at that point whose mean Kane energy is 1 eV or more lies 0.35 eV higher.", "Direct absorption that is under 1 per μm, but can still matter in a thick piece, begins at the least direct gap of 6.69 eV.", "Some polarisation reaches 1 per μm at 6.86 eV, and at 7.33 eV all of them do, a spread of 0.47 eV. The first polarisation lies at 42° from c and the last along b, 90° apart.", "Up to 14 eV, the mean ε₂, smoothed, has peaks of 1.4 at 8.7 eV, 2.2 at 11.1 eV and 2.3 at 12.8 eV."]}, "run_times": {"this_property": ["HSE06 single point with band energies (24 atoms, 18 k-points, bands at 4 k-points): 21 s on 16 vCPUs (AMD EPYC).", "r²SCAN single point with independent-particle optics, 2 runs (24 atoms, 60 k-points): 26 s (1 k-point for the optics, 45 empty bands) and 7.5 min (70 empty bands) on 4 vCPUs (AMD EPYC).", "Together these used 38 vCPU-minutes."]}}